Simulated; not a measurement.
{"formula": "BeTe", "space_group": "F-43m", "property": "phonon-limited carrier mobility", "of": {"carriers": "holes"}, "method": {"name": "Iterated Boltzmann equation with all phonons and electron–phonon matrix elements in PBEsol at the structure given, dipoles and quadrupoles included, on bands that our own script fitted to HSE06's, with spin–orbit coupling in the bands but not in the permittivities", "program": "ABINIT 10.8.3, and our DFT code for HSE06's bands", "known_error": "It leaves out defects, dopants and two-phonon scattering, and in our tests on ten mobilities it gave 0.7 to 3.2 times the measured value, and typically 1.7 times."}, "notes": ["The remaining notes are on the crystal's structure and ground state.", "The gap in r²SCAN is typically 20 to 30% too narrow, by our tests.", "With spin–orbit coupling a gap in r²SCAN is usually too narrow, so it needn't be nearer the real one than the gap without."], "values": {"drift_mobility_300K_cm2_per_V_s": 520, "weighted_mobility_300K_cm2_per_V_s": 260, "diffusion_coefficient_300K_cm2_per_s": 13, "momentum_relaxation_time_300K_fs": 120, "acoustic_branches_share_of_resistance_to_nearest_5_percent": 30, "conductivity_mass_300K_in_electron_masses": 0.4, "density_of_states_mass_of_all_valleys_300K_in_electron_masses": 0.64, "effective_density_of_states_300K_1e19_per_cm3": 1.3, "modelled_seebeck_coefficient_at_1e18_per_cm3_300K_microvolt_per_K": 380, "modelled_highest_power_factor_300K_microwatt_per_cm_K2": 27, "electronic_permittivity": 6.7, "static_permittivity": 7.9, "highest_phonon_energy_meV": 66}, "structure": {"cell": {"a": 5.658}, "sites": [["Be", "4a", 0, 0, 0], ["Te", "4c", 0.25, 0.25, 0.25]], "relaxed_in": "r²SCAN", "starting_structure": "a calculated one from the Materials Project"}, "ground_state": {"method": "r²SCAN", "program": "our DFT code", "energy_above_hull_meV_per_atom": 0, "magnetic_order": "none"}, "notes_on_the_results": {"notes": ["The holes lie in one valley at Γ. The band nearest the gap holds 86% of the holes, and the next bands hold the rest.", "The permittivities are PBEsol's, with its gap widened by 0.79 eV, as much as HSE06 widens it between PBEsol's edges. 1/ε∞ − 1/ε₀, together with the polar phonons' energy, sets how strongly those of long wavelength scatter. At shorter wavelengths the scattering keeps more of PBEsol's own screening.", "The Seebeck coefficient and the power factor are from a model with these carriers alone, in which the conductivity is a power of the energy, fitted to the Boltzmann equation's solution. The power factor is the highest within the doping that the model covers, at about 10¹⁹ per cm³. The model leaves out scattering by dopants, screening by their carriers, and phonon drag. In our tests on 19 samples of seven crystals, within the doping that it covers, it gave 0.3 to 1.4 times the measured Seebeck coefficients, and typically 0.8 times. It gave 1.2 to 6 times four measured power factors.", "With PBEsol's own bands (conductivity mass 0.4 mₑ) and electronic permittivity (7.5), the mobility would be about the same. With a third as many wavevectors for the carriers, the mobility is 4% higher."]}, "run_times": {"this_property": ["ABINIT, PBEsol search for band valleys with its ground state (2 atoms, bands with spin–orbit coupling): 59 s on 32 vCPUs (AMD EPYC).", "ABINIT, PBEsol DFPT electron–phonon coupling with its ground state and iterative Boltzmann mobilities (2 atoms, 4×4×4 q-mesh, k-meshes up to 78×78×78 near the band edge, bands with spin–orbit coupling): 8.9 min on 32 vCPUs (AMD EPYC)."]}}